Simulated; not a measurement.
{"formula": "MoCo5Ga4", "space_group": "P4/mmm", "property": "electric field gradients and quadrupole couplings", "method": {"name": "r²SCAN", "program": "dft", "known_error": "In our tests on 74 crystals, none a known magnet or with a U, 83 quadrupole couplings lay typically 10% from the measured ones, but small ones can be far off, and in four salts with nearly degenerate d orbitals Fe's Mössbauer splittings were mostly 1.6 to 3 times too large."}, "notes": ["The gradients are for atoms at rest. Vzz is the tensor's principal value of largest size. A coupling is the size of eQVzz/h, for the isotope's tabulated quadrupole moment Q (Stone, IAEA, INDC(NDS)-0833, 2021). A site's number counts its element's sites in the structure's order.", "The remaining notes are on the crystal's structure and ground state.", "r²SCAN puts the magnetic metals Cr, Fe and Co too low in energy beside many of their compounds, so one that has been made can seem unstable, most of all where that element is among its competing phases.", "r²SCAN can give a metal moments that are too large, or that the real one lacks, and can choose the wrong order."], "caution": "Some of these results are doubtful; see the notes after them.", "structure": {"cell": {"a": 2.806, "c": 15.274}, "sites": [["Mo", "1a", 0, 0, 0], ["Co", "1d", 0.5, 0.5, 0.5], ["Co", "2h", 0.5, 0.5, 0.1112], ["Co", "2h", 0.5, 0.5, 0.3077], ["Ga", "2g", 0, 0, 0.2104], ["Ga", "2g", 0, 0, 0.4036]], "relaxed_in": "r²SCAN", "starting_structure": "a calculated one from the Alexandria database"}, "values": {"sites": {"Mo": {"Vzz_1e21_V_per_m2": 4.84, "asymmetry": 0.0, "isotope": "95Mo", "quadrupole_coupling_size_MHz": 2.57, "highest_NQR_line_MHz": 0.772}, "Co1": {"Vzz_1e21_V_per_m2": 3.65, "asymmetry": 0.0, "isotope": "59Co", "quadrupole_coupling_size_MHz": 37.1, "highest_NQR_line_MHz": 7.94}, "Co2": {"Vzz_1e21_V_per_m2": 0.4, "asymmetry": 0.0, "isotope": "59Co", "quadrupole_coupling_size_MHz": 4.05, "highest_NQR_line_MHz": 0.867}, "Co3": {"Vzz_1e21_V_per_m2": 3.19, "asymmetry": 0.0, "isotope": "59Co", "quadrupole_coupling_size_MHz": 32.4, "highest_NQR_line_MHz": 6.94}, "Ga1": {"Vzz_1e21_V_per_m2": -1.52, "asymmetry": 0.21, "Vzz_axis": "along c", "isotope": "69Ga", "quadrupole_coupling_size_MHz": 6.3, "highest_NQR_line_MHz": 3.17}, "Ga2": {"Vzz_1e21_V_per_m2": -0.75, "asymmetry": 0.05, "Vzz_axis": "along c", "isotope": "69Ga", "quadrupole_coupling_size_MHz": 3.08, "highest_NQR_line_MHz": 1.54}}}, "ground_state": {"method": "r²SCAN", "program": "dft", "energy_above_hull_meV_per_atom": 30, "magnetic_order": "ferrimagnetic"}, "notes_on_the_results": {"notes": ["By Löwdin's projections, Ga1's p orbital along the axis of Vzz holds 0.91 electrons, and the two across it 0.82 each on average; Ga2's p orbital along the axis of Vzz holds 0.83 electrons, and the two across it 0.81 each on average. These counts move charge from anions to cations, so they compare only between sites with like neighbours, and to about 0.03 electron. In our tests an imbalance of under 0.2 electron followed the gradient poorly.", "At Mo, Co1, Co2 and Co3, a coarser mesh of k-points may change the gradient by up to a quarter, or by 0.04 × 10²¹ V/m² where it is small.", "The gradients are those of the magnetic state, whose order, uneven filling of the orbitals or slight distortion can give a site a gradient or an asymmetry that the structure's symmetry forbids. Where it makes a site's atoms differ, the largest is given. Vzz runs from +1.64 to +3.65 at Co1, from +0.18 to +0.40 at Co2 and from +1.70 to +3.19 at Co3. An NQR line leaves out the hyperfine field of that order, which would split it."]}, "run_times": {"this_property": ["r²SCAN single point with electric field gradients, 2 runs (20 atoms, spin-polarised): 92 s (400 k-points) and 3.4 min (1,024 k-points) on 16 vCPUs (AMD EPYC).", "r²SCAN single point (20 atoms, 392 k-points, spin-polarised): 2.0 min on 16 vCPUs (AMD EPYC).", "Together these used 1.9 vCPU-hours."]}}